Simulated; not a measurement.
{"formula": "InAlSb2", "space_group": "I-42d", "property": "surface energy and band edges", "of": {"face": "(0 0 1)", "termination": "half a plane of Sb, with InAl at 1.58 Å beneath it as cut"}, "method": {"name": "r²SCAN+rVV10 on a slab, with HSE06 for the band edges that are marked so", "program": "dft", "known_error": "In our tests on ten faces, ionisation energies were on average 0.4 eV off in HSE06 and 0.8 in r²SCAN, and up to 1.1 and 1.7 too low (MgO), and seven faces' affinities 0.3 and 0.4 eV off on average, and up to 0.9 and 1.2; the surface energy is untested."}, "notes": ["The cut leaves half of one plane on each side, and a face that ends in a whole plane can have very different values.", "The cut breaks 5.0 Al–Sb (2.67 Å) and 5.0 In–Sb (2.82 Å) bonds per nm², for the two new faces together.", "The slab is bare and stoichiometric. A learned potential (PET-OMat) chose its cut and starting positions, from which r²SCAN+rVV10 relaxed it, with its middle held. A reconstruction may have been missed.", "The remaining notes are on the crystal's structure and ground state.", "Without spin–orbit coupling, a narrow gap in r²SCAN+rVV10 of a compound of Sb, Te, Hg or Tl can be too wide as well as too narrow.", "With spin–orbit coupling a gap in r²SCAN+rVV10 is usually too narrow, so it needn't be nearer the real one than the gap without."], "values": {"surface_energy_J_per_m2": 0.89, "ionisation_energy_eV": 4.91, "electron_affinity_eV": 3.81, "ionisation_energy_hse06_eV": 5.01, "electron_affinity_hse06_eV": 3.68, "gap_at_face_eV": 1.09, "tensile_surface_stress_averaged_over_directions_N_per_m": 0.7, "outer_atoms_move_out_from_slab_middle_A": {"Sb": 0.07}}, "structure": {"cell": {"a": 6.335, "c": 12.634}, "sites": [["In", "4a", 0, 0, 0], ["Al", "4b", 0, 0, 0.5], ["Sb", "8d", 0.271, 0.25, 0.125]], "relaxed_in": "r²SCAN+rVV10", "starting_structure": "a calculated one from the Alexandria database", "slab": {"atoms": 48, "thickness_A": 19.0, "surface_cell": {"a": 6.33, "b": 12.67, "gamma": 90.0}}}, "ground_state": {"method": "r²SCAN+rVV10", "program": "dft", "energy_above_hull_meV_per_atom": 0, "magnetic_order": "none"}, "notes_on_the_results": {"notes": ["Relaxing forms new Sb–Sb bonds of 2.92 Å.", "The values leave out spin–orbit coupling, which takes the crystal's gap from 1.09 to 0.89 eV, and can move both band edges."]}, "run_times": {"this_property": ["The learned potential PET-OMat, first guess at the structure, which DFT may not use (8 atoms): 9 s on 4 vCPUs (AMD EPYC).", "The learned potential PET-OMat, screening and relaxations of candidate slabs, 3 runs (at most 128 atoms): from 46 s (1 face) to 4.4 min (13 faces) on 16 vCPUs (AMD EPYC), summing to 6.0 min.", "r²SCAN+rVV10 relaxation in a fixed cell, 6 runs (cell with vacuum): from 23 s (24 atoms, 9 k-points, 5 steps) to 2.2 min (64 atoms, 8 k-points, 7 steps) on 16 vCPUs (AMD EPYC), summing to 5.4 min.", "r²SCAN+rVV10 single point, 10 runs: from 16 s (24 atoms, 16 k-points, cell with vacuum) to 68 s (64 atoms, 10 k-points, cell with vacuum) on 16 vCPUs (AMD EPYC), summing to 5.8 min.", "r²SCAN+rVV10 single point, 6 runs: from 7 s (8 atoms, 4×4×4 k-mesh) to 48 s (16 atoms, 60 k-points) on 4 vCPUs, summing to 2.5 min.", "r²SCAN+rVV10 single point with band energies, 3 runs (cell with vacuum): from 65 s (40 atoms, 9 k-points, bands at 20 k-points) to 2.3 min (64 atoms, 10 k-points, bands at 14 k-points) on 16 vCPUs (AMD EPYC), summing to 4.9 min.", "r²SCAN+rVV10 single point with band energies, 2 runs (8 atoms, bands at 1 k-point): 7 s (75 k-points) and 10 s (32 k-points) on 4 vCPUs.", "HSE06 single point with band energies (8 atoms, 75 k-points, bands at 2 k-points): 31 s on 16 vCPUs (AMD EPYC).", "HSE06 single point, 2 runs (cell with vacuum): 4.2 min (32 atoms, 2 k-points) and 6.0 min (24 atoms, 4 k-points) on 16 vCPUs (AMD EPYC).", "HSE06 single point (48 atoms, 6 k-points, cell with vacuum): 36 min on 32 vCPUs (AMD EPYC).", "Together these used 28 vCPU-hours.", "These runs were for 4 cuts of its faces together."]}}